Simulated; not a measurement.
{"formula": "(H3O)ClO4", "space_group": "P2_1/c", "property": "band gap", "method": {"name": "HSE06, without phonons or spin–orbit coupling, but for the values that name the coupling", "program": "dft", "known_error": "In our tests on crystals of molecules or rare-gas atoms, HSE06's gap was 2 to 4.6 eV narrower than our G₀W₀'s and 3.8 narrower than one measured band gap, though 0.3 above one edge of absorption."}, "notes": ["Coordinates of k are in the reciprocal axes of the conventional cell."], "caution": "The crystal's structure or ground state is in some doubt; see the notes after the results.", "values": {"band_gap_eV": 7.95, "gap_type": "direct", "valence_top_at": "Γ", "conduction_bottom_at": "Γ", "least_direct_gap_eV": 7.95, "band_gap_with_spin_orbit_eV": 7.95}, "structure": {"cell": {"a": 5.27, "b": 9.154, "c": 8.422, "beta": 120.2}, "sites": [["H", "4e", 0.0632, 0.1024, 0.1752], ["H", "4e", 0.1048, 0.2253, 0.7374], ["H", "4e", 0.1697, 0.677, 0.2764], ["Cl", "4e", 0.4403, 0.0307, 0.7177], ["O", "4e", 0.0416, 0.695, 0.331], ["O", "4e", 0.243, 0.5515, 0.6898], ["O", "4e", 0.301, 0.0993, 0.5415], ["O", "4e", 0.3287, 0.0928, 0.8305], ["O", "4e", 0.3841, 0.6261, 0.2014]], "relaxed_in": "r²SCAN+rVV10", "starting_structure": "a calculated one from the Materials Project"}, "ground_state": {"method": "r²SCAN+rVV10", "program": "dft", "energy_above_hull_meV_per_atom": 63, "band_gap_eV": 6.55, "magnetic_order": "none"}, "notes_on_the_results": {"notes": ["The valence bands are as high at a point near k = (0.08, 0.17, 0.12), to within 0.01 eV.", "Spin–orbit coupling doesn't change the gap in r²SCAN on this structure, and so is taken not to change HSE06's.", "The remaining notes are on the crystal's structure and ground state.", "Learned potentials relaxed some other structures of this formula and put them higher, and DFT didn't calculate them, so one may still be lower."]}, "run_times": {"this_property": ["HSE06 single point with band energies (36 atoms, 20 k-points, bands at 7 k-points): 13 s on 16 vCPUs (AMD EPYC).", "r²SCAN single point (36 atoms, 36 k-points): 20 s on 4 vCPUs (Intel Xeon).", "r²SCAN single point (36 atoms, 120 k-points): 11 s on 16 vCPUs (Intel Xeon).", "r²SCAN single point with band energies, 2 runs (36 atoms, 36 k-points): 9 s (bands at 20 k-points) and 15 s (bands at 75 k-points) on 16 vCPUs (Intel Xeon).", "r²SCAN+SOC single point with band energies (36 atoms, 36 k-points, with a search for the band edges over many further k-points): 19 s on 16 vCPUs (Intel Xeon).", "Together these used 19 vCPU-minutes.", "Of these, the runs added for a study of the band edges with spin–orbit coupling (methods run: r²SCAN, r²SCAN+SOC) used 16 vCPU-minutes.", "A calculation may also rest on runs that weren't added for it."]}}